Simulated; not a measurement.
{"formula": "BaSnRuO6", "space_group": "P-31c", "property": "electric field gradients and quadrupole couplings", "method": {"name": "r²SCAN", "program": "dft", "known_error": "In our tests on 74 crystals, none a known magnet or with a U, 83 quadrupole couplings lay typically 10% from the measured ones, but small ones can be far off, and in four salts with nearly degenerate d orbitals Fe's Mössbauer splittings were mostly 1.6 to 3 times too large."}, "notes": ["The gradients are for atoms at rest. Vzz is the tensor's principal value of largest size. A coupling is the size of eQVzz/h, for the isotope's tabulated quadrupole moment Q (Stone, IAEA, INDC(NDS)-0833, 2021).", "Spin–orbit coupling is left out, which can move the gradients at and beside Sn. In our tests it moved some heavy elements' by next to nothing, and Bi's in Bi₂Se₃ by over half.", "The remaining notes are on the crystal's structure and ground state.", "The magnetic orders were compared without spin–orbit coupling, which is strong on Ru, and can change which is lowest.", "r²SCAN can choose the wrong magnetic order, or give one to a crystal that really has none."], "caution": "The crystal's structure or ground state is in some doubt; see the notes after the results.", "structure": {"cell": {"a": 5.354, "c": 11.311}, "sites": [["Ba", "2b", 0, 0, 0], ["Sn", "2c", "1/3", "2/3", 0.25], ["Ru", "2d", "2/3", "1/3", 0.25], ["O", "12i", 0.0203, 0.4035, 0.6513]], "relaxed_in": "r²SCAN", "starting_structure": "a calculated one from the Alexandria database"}, "values": {"sites": {"Ba": {"Vzz_1e21_V_per_m2": 6.21, "asymmetry": 0.68, "isotope": "137Ba", "quadrupole_coupling_size_MHz": 35.4, "highest_NQR_line_MHz": 19.0}, "Sn": {"Vzz_1e21_V_per_m2": 10.4, "asymmetry": 0.22}, "Ru": {"Vzz_1e21_V_per_m2": -13.3, "asymmetry": 0.09, "isotope": "101Ru", "quadrupole_coupling_size_MHz": 148, "highest_NQR_line_MHz": 44.4}, "O": {"Vzz_1e21_V_per_m2": 7.32, "asymmetry": 0.44, "isotope": "17O", "quadrupole_coupling_size_MHz": 4.53, "highest_NQR_line_MHz": 1.31}}}, "ground_state": {"method": "r²SCAN", "program": "dft", "energy_above_hull_meV_per_atom": 86, "magnetic_order": "antiferromagnetic"}, "notes_on_the_results": {"notes": ["By Löwdin's projections, O's p orbital along the axis of Vzz holds 1.52 electrons, and the two across it 1.70 each on average. These counts move charge from anions to cations, so they compare only between sites with like neighbours, and to about 0.03 electron. In our tests an imbalance of under 0.2 electron followed the gradient poorly.", "The gradients are those of the magnetic state, whose order, uneven filling of the orbitals or slight distortion can give a site a gradient or an asymmetry that the structure's symmetry forbids. Where it makes a site's atoms differ, the largest is given. Vzz runs from +5.94 to +7.32 at O. An NQR line leaves out the hyperfine field of that order, which would split it.", "The remaining notes are on the crystal's structure and ground state.", "In its magnetic order, a distortion strains the crystal by up to 2.4% and shifts atoms by up to 0.06 Å, which is averaged out in the structure that is given.", "Without a U, the gap in r²SCAN of a compound with moments on an open d shell can be several times too narrow."]}, "run_times": {"this_property": ["r²SCAN single point with electric field gradients (36 atoms, 72 k-points, spin-polarised): 37 s on 16 vCPUs (AMD EPYC).", "r²SCAN single point (36 atoms, 72 k-points, spin-polarised): 55 s on 16 vCPUs (AMD EPYC).", "Together these used 25 vCPU-minutes."]}}